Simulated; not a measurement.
{"formula": "Ba2Ca", "space_group": "R-3m", "property": "relaxed structure and formation energy", "method": {"name": "r²SCAN", "program": "dft", "known_error": "On alloys and other crystals with few anions or none in our tests, it missed measured formation enthalpies by 0.05 eV per atom and volumes by 1.5% on average. Its competing phases and elements may have used any of our builds. Put on one zero, their energies agreed within 0.13 meV per atom in nine of ten, but about one magnetic run in fifty ended in another state."}, "notes": ["A learned potential took the relaxation's first steps, and DFT finished it. No distortion of lower symmetry was looked for, except any that an order of spins or orbitals brings, so the crystal may be unstable against one.", "The hull is built from a list of measured and predicted phases of these elements, in the same method. Most of those were relaxed by a learned potential and then loosely by DFT, which in a few left the potential's cell as it was.", "The states at the Fermi level are averaged over about 0.1 eV.", "The formation energy is relative to bcc Ba and fcc Ca."], "caution": "Some of these results are doubtful; see the notes after them.", "values": {"formation_energy_eV_per_atom": 0.015, "energy_above_hull_meV_per_atom": 15, "cohesive_energy_eV_per_atom": 2.04, "band_gap_eV": 0.0, "states_at_fermi_level_per_eV_per_atom": 0.59, "unenhanced_sommerfeld_coefficient_mJ_per_K2_per_mol_of_atoms": 1.39, "density_g_per_cm3": 2.96, "volume_Å3_per_atom": 58.88, "magnetic_order": "antiferromagnetic", "kind_of_order_is_decided_in_this_method": true, "net_moment_μB_per_formula_unit": 0.0, "dimensions_of_bonding": 3, "is_polar": false, "nearest_neighbours_Å": {"Ba–Ca": 4.2}, "neighbours": {"Ba": "3 Ca at 4.20 Å and 9 Ba (6 at 4.38 and 3 at 4.67 Å) [anticuboctahedron]", "Ca": "6 Ba at 4.20 Å and 6 Ca at 4.38 Å [cuboctahedron]"}, "lowest_mixture_of_other_formulas": [{"formula": "Ba", "share_of_atoms": 0.667}, {"formula": "Ca", "share_of_atoms": 0.333}], "energy_above_that_mixture_meV_per_atom": 15}, "structure": {"cell": {"a": 4.382, "c": 31.86}, "sites": [["Ba", "6c", 0, 0, 0.2282], ["Ca", "3a", 0, 0, 0]], "relaxed_in": "r²SCAN", "before_relaxation": {"source": "a calculated one from the Open Quantum Materials Database", "space_group": "R-3m", "cell": {"a": 4.27, "c": 31.341}, "sites": [["Ba", "6c", 0, 0, 0.226], ["Ca", "3a", 0, 0, 0]]}}, "notes_on_the_results": {"notes": ["Another structure of this formula, one from Alexandria in space group I4/mmm, lies 1 meV per atom below the crystal, which counts as a tie, and has nearly the same volume.", "DFT often gives a metal weak moments that the real one lacks, so this one's may not be real."]}, "run_times": {"relaxation_and_ground_state": ["The learned potential PET-MAD, first guess at the structure, which DFT may not use (3 atoms): 10 s on 4 vCPUs (AMD EPYC).", "r²SCAN single point, 14 runs: from 5 s (3 atoms, 242 k-points, light settings) to 42 s (6 atoms, 128 k-points, spin-polarised, light settings) on 4 vCPUs (AMD EPYC), summing to 4.1 min.", "r²SCAN relaxation, 2 runs (3 atoms, 338 k-points): 11 s (6 steps) and 32 s (spin-polarised, 5 steps) on 4 vCPUs (AMD EPYC).", "r²SCAN relaxation, 5 runs (3 atoms): from 10 s (1,600 k-points, 4 steps) to 34 s (1,350 k-points, spin-polarised, 3 steps) on 16 vCPUs (AMD EPYC), summing to 1.8 min.", "r²SCAN single point with band energies (3 atoms, 1,350 k-points, bands at 156 k-points, spin-polarised): 28 s on 16 vCPUs (AMD EPYC).", "Together these used 55 vCPU-minutes."]}}